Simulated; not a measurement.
{"formula": "CsBiNb2O7", "space_group": "Pmc2_1", "property": "spontaneous polarisation and its reversal", "method": {"name": "r²SCAN, by the Berry phase along a path from a relaxed non-polar structure, at 0 K", "program": "The DFT code, with our own scripts for that structure, the path, the branch and the barrier", "known_error": "In our tests on 22 ferroelectric phases, the polarisation at 0 K was typically 28% from the one measured at finite temperature and usually too high, by half or more in all five with barriers under 5 meV per atom. At worst it was 6.6 times the measured one in SrBi₂Ta₂O₉ and 3.5 times in Sn₂P₂S₆, or 1.9 and 2.3 times other published values, which we took up only after seeing those misses. No measurement tests the barrier or the field."}, "notes": ["The polarisation is the change from the reference, a non-polar structure halfway to the reversed crystal, on the one branch that the Berry phase follows over 7 points of a path from there to the crystal, which are interpolated and not relaxed. It is the charge that this route carries, and one that moves other atoms, or turns whole molecules, can give another size or the opposite sign.", "The reference was relaxed with its symmetry held, and is given with its own axes, origin and order of sites.", "The shifts of the crystal's sites run from the reference to the crystal, and are measured from the mean of the O atoms.", "The reference is the top of the path. Another route could be easier.", "The ideal field comes from the path's steepest slope of the energy against the polarisation, with the whole crystal turning over at once. Real crystals switch at far lower fields, by moving the walls between domains, if they don't break down first.", "References were sought only in the crystal's primitive cell. An antipolar order that needs a larger cell wasn't tried, and could lie far lower, even below the crystal.", "Where a cation has a lone pair, as Pb, Bi and Sn can, r²SCAN can greatly overstate the polar distortion, as it did in PbTiO₃ and Sn₂P₂S₆.", "The values leave out spin–orbit coupling."], "caution": "Some of these results are doubtful; see the notes after them.", "structure": {"cell": {"a": 11.539, "b": 5.417, "c": 5.495}, "sites": [["Cs", "2a", 0, 0.2426, 0], ["Bi", "2b", 0.5, 0.223, 0.0585], ["Nb", "4c", 0.2932, 0.2543, 0.4933], ["O", "2b", 0.5, 0.1773, 0.4547], ["O", "4c", 0.1409, 0.2752, 0.4968], ["O", "4c", 0.3169, 0.0547, 0.1737], ["O", "4c", 0.3409, 0.4664, 0.7626]], "relaxed_in": "r²SCAN", "starting_structure": "a calculated one from the Materials Project"}, "values": {"spontaneous_polarisation_μC_per_cm2": 36.0, "switching_barrier_upper_bound_meV_per_atom": 48.7, "polar_well_depth_upper_bound_meV_per_atom": 48.7, "ideal_switching_field_upper_bound_MV_per_cm": 21.3, "its_components_along_the_axes_μC_per_cm2": {"c": 36.0}, "quanta_between_branches_μC_per_cm2": {"c": 25.6}, "shifts_along_the_polarisation_Å": {"Cs": 0.14, "Bi": 0.46, "Nb": 0.1, "O1": -0.11, "O2": 0.12, "O3": -0.28, "O4": 0.21}, "reference_band_gap_eV": 2.51, "reference_energy_above_the_crystal_meV_per_atom": 48.7, "reference_structure": {"space_group": "Pmma", "cell": {"a": 5.473, "b": 11.349, "c": 5.505}, "sites": [["Cs", "2e", 0.25, 0, 0.236], ["Bi", "2f", 0.25, 0.5, 0.2334], ["Nb", "4k", 0.25, 0.2969, 0.7451], ["O", "2f", 0.25, 0.5, 0.8337], ["O", "4g", 0, 0.3082, 0], ["O", "4h", 0, 0.3566, 0.5], ["O", "4k", 0.25, 0.1437, 0.6916]]}}, "ground_state": {"method": "r²SCAN", "program": "dft", "energy_above_hull_meV_per_atom": 0, "magnetic_order": "none"}, "notes_on_the_results": {"notes": ["The path has a gap at every point that was calculated.", "Another reference, in space group P4/mbm, lies 51.2 meV per atom above the crystal. Its unrelaxed path's barrier is 51.2 meV per atom. It gives the same polarisation.", "The search went on to far references, which take a large shear, or a shift of over 1.2 Å for some atom or 0.56 Å as a root mean square, but any that DFT was given couldn't be relaxed, or changed too far as it relaxed.", "Of three far references that were found, DFT was given only the nearest two.", "The remaining notes are on the crystal's structure and ground state.", "Without spin–orbit coupling, a wide gap in r²SCAN of an oxide of Bi is typically within about 10% of the measured edge of absorption."]}, "run_times": {"this_property": ["r²SCAN relaxation, 6 runs (22 atoms): from 7 s (16 k-points, 2 steps) to 31 s (32 k-points, 25 steps) on 16 vCPUs (AMD EPYC), summing to 86 s.", "r²SCAN relaxation (22 atoms, 24 k-points, 25 steps): 2.1 min on 4 vCPUs (AMD EPYC).", "r²SCAN single point, 2 runs (22 atoms): 22 s (128 k-points) and 47 s (72 k-points) on 4 vCPUs (AMD EPYC).", "r²SCAN single point (22 atoms, 144 k-points): 12 s on 16 vCPUs (AMD EPYC).", "r²SCAN single point with band energies, 2 runs (22 atoms): 9 s (24 k-points, bands at 71 k-points) and 10 s (32 k-points, bands at 43 k-points) on 16 vCPUs (AMD EPYC).", "r²SCAN single point with band energies, 2 runs (22 atoms): 14 s (32 k-points, bands at 13 k-points) and 17 s (24 k-points, bands at 21 k-points) on 4 vCPUs (AMD EPYC).", "r²SCAN single point with Berry-phase polarisation, 13 runs (22 atoms): from 14 s (75 k-points) to 28 s (108 k-points) on 4 vCPUs (AMD EPYC), summing to 4.8 min.", "The learned potential PET-OMat, screening of polarisation-switching paths (22 atoms, 3 paths): 50 s on 4 vCPUs (AMD EPYC).", "Together these used 68 vCPU-minutes."]}}